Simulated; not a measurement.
{"formula": "Ca4NiGa3", "space_group": "Pmm2", "property": "Bader charges", "method": {"name": "r²SCAN, with Bader's analysis of the density", "program": "our DFT code", "known_error": "In our tests on over 100 crystals, our DFT code's and VASP's mean charges of an element differed by 0.01 e in the median, and by about 0.3 e at most, in perchlorates, where our DFT code's match a calculation with all the electrons."}, "notes": ["Sites are numbered by element in the order of the structure's list, and are given only where an element's atoms differ by 0.05 e or more.", "A Bader charge is not an oxidation state: in a salt it's usually smaller, and in an alloy it also counts how the atoms share the space.", "Our own script averages the atoms' charges, and gives any maximum of the density on a bond between two like atoms of a non-metal or metalloid to those atoms.", "Electrons between the atoms, as in an electride, count as an atom's unless the density has a maximum there."], "structure": {"cell": {"a": 4.229, "b": 4.269, "c": 11.14}, "sites": [["Ca", "1a", 0, 0, 0], ["Ca", "1b", 0, 0.5, 0.2933], ["Ca", "1c", 0.5, 0, 0.5121], ["Ca", "1d", 0.5, 0.5, 0.7913], ["Ni", "1a", 0, 0, 0.6921], ["Ga", "1b", 0, 0.5, 0.5974], ["Ga", "1c", 0.5, 0, 0.2162], ["Ga", "1d", 0.5, 0.5, 0.0793]], "relaxed_in": "r²SCAN", "starting_structure": "a calculated one from the Alexandria database"}, "values": {"mean_charges_e": {"Ca": 1.32, "Ni": -1.35, "Ga": -1.31}, "charges_of_unlike_sites_e": {"Ga1": -1.18, "Ga2": -1.37, "Ga3": -1.4}, "mean_basin_volumes_Å3": {"Ca": 16.2, "Ni": 31.2, "Ga": 35.0}}, "ground_state": {"method": "r²SCAN", "program": "our DFT code", "energy_above_hull_meV_per_atom": 49, "magnetic_order": "none"}, "run_times": {"this_property": ["Our DFT code, r²SCAN single point with Bader charges (8 atoms, 432 k-points): 51 s on 4 vCPUs (AMD EPYC)."]}}